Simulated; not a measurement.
{"formula": "Y6MnBr10", "space_group": "P-1", "property": "refractive index and optical absorption", "method": {"name": "r²SCAN+rVV10 by independent particles, moved to HSE06's gap, without excitons, local fields, phonons or spin–orbit coupling", "program": "dft", "known_error": "We have no test on magnets, and in our tests on 54 other crystals with direct gaps over 1.2 eV, it missed the refractive index measured below the gap by 3% on average."}, "notes": ["HSE06 can hold up moments and open a false gap in a compound that is really a metal, as many with one d electron or a mixed valence are.", "The onsets share the error of HSE06's gap. In our tests on 44 magnetic insulators of 3d metals, HSE06 missed the measured gap, mostly an edge of absorption, by 0.7 eV on average, and was usually too wide.", "The remaining notes are on the crystal's structure and ground state.", "Without a U, the gap in r²SCAN+rVV10 of a compound with moments on an open d shell can be several times too narrow.", "r²SCAN+rVV10 can choose the wrong magnetic order, or give one to a crystal that really has none."], "caution": "Some of these results are doubtful; see the notes after them.", "values": {"refractive_index_at_long_wavelengths": 2.62, "electronic_permittivity": 6.88, "refractive_index_at_589_nm": 2.09, "refractive_index_at_589_nm_by_polarisation": {"at 31° from a": 1.84, "at 40° from c": 2.07, "at 40° from b": 2.36}, "birefringence_at_long_wavelengths": 0.17, "birefringence_at_589_nm": 0.527, "abbe_number": null, "onset_of_direct_absorption_at_1_per_μm_eV": 0.66, "onset_above_band_gap_eV": 0.13, "onset_of_direct_absorption_at_10_per_μm_eV": 1.62, "direct_absorption_at_589_nm_per_μm": 11, "efficiency_of_an_ideal_solar_cell_0.5_μm_thick_by_direct_absorption_percent": 13.1}, "structure": {"cell": {"a": 7.219, "b": 8.93, "c": 9.075, "alpha": 108.56, "beta": 97.28, "gamma": 105.85}, "sites": [["Y", "2i", 0.0287, 0.703, 0.9088], ["Y", "2i", 0.1249, 0.0443, 0.7455], ["Y", "2i", 0.3737, 0.1409, 0.1825], ["Mn", "1a", 0, 0, 0], ["Br", "2i", 0.0886, 0.3736, 0.821], ["Br", "2i", 0.2033, 0.7303, 0.6401], ["Br", "2i", 0.2658, 0.0897, 0.4662], ["Br", "2i", 0.3633, 0.4666, 0.2779], ["Br", "2i", 0.449, 0.8146, 0.0886]], "relaxed_in": "r²SCAN+rVV10", "starting_structure": "a guess, made by putting other elements into another crystal's structure, and relaxing or resizing it with learned potentials"}, "ground_state": {"method": "r²SCAN+rVV10", "program": "dft", "energy_above_hull_meV_per_atom": 48, "magnetic_order": "antiferromagnetic"}, "notes_on_the_results": {"notes": ["Every transition is moved up by 0.35 eV, which makes the least direct gap 0.66 eV, as in HSE06. The band gap in HSE06 is 0.53 eV, and without phonons nothing is absorbed between the two.", "The transition across r²SCAN+rVV10's least direct gap is weak: its Kane energy 2|p|²/m is 0.01 eV, as a mean over polarisations. The first transition at that point whose mean Kane energy is 1 eV or more lies 2.64 eV higher.", "The polarisations' onsets lie close together: their spread, from where one reaches 1 per μm to where all do, is 0.06 eV.", "Up to 8 eV, the mean ε₂, smoothed by 0.1 eV, has peaks of 2.3 at 0.8 eV, 5.0 at 1.7 eV, 3.5 at 2.6 eV and 4.1 at 4.2 eV.", "Light of 589 nm lies above the direct gap, so the index there is the real part of a complex one, which we haven't tested and which can change fast with the wavelength. The mean index rises by 0.5144 from 656 to 486 nm, for an Abbe number of 2.1, which doesn't count, since the crystal absorbs at or near those wavelengths.", "Sunlight (AM1.5G) offers 65.7 mA/cm² above the band gap of 0.53 eV, of which a film 500 nm thick on a mirror, with no reflection at its front, absorbs 53.4 by direct transitions. With only the radiative loss of a perfect absorber with that gap, a film's efficiency would be 13.1%. That is as uncertain as the absorption near the edge.", "The shift exceeds the gap that it corrects, so the strength of the absorption near the edge is uncertain. Where that absorption is strong, the index is uncertain too, even at long wavelengths. In a magnet one shift for all transitions is crude, and those within an ion's own shell, which colour many such crystals, are missing."]}, "run_times": {"this_property": ["HSE06 single point with band energies, 3 runs (34 atoms, 6 k-points, bands at 7 k-points, spin-polarised): 1.9 to 2.7 min each on 32 vCPUs (Intel Xeon), summing to 6.7 min.", "PBEsol+U single point, 4 runs (34 atoms, 4 k-points, spin-polarised): 24 to 36 s each on 4 vCPUs (Intel Xeon), summing to 2.0 min.", "PBEsol+U search for the lowest filling of the orbitals (34 atoms, 4 k-points, spin-polarised, light settings): 37 s on 4 vCPUs (Intel Xeon).", "r²SCAN+rVV10 single point with independent-particle optics (34 atoms, 40 k-points, 401 bands, k·p interpolation between the k-points, spin-polarised): 8.4 min on 16 vCPUs (Intel Xeon).", "r²SCAN+rVV10 single point with independent-particle optics (34 atoms, 40 k-points, 1 k-point for the optics, 114 empty bands, spin-polarised): 4.0 min on 16 vCPUs (Intel Xeon).", "Together these used 7.0 vCPU-hours."]}}